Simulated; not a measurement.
{"formula": "Bi12SiO20", "space_group": "I23", "property": "point defect", "of": {"defect": "N on O's site", "site": ["O", "8c", 0.1972, 0.1972, 0.1972]}, "method": {"name": "r²SCAN supercell at one k-point, searched from several starting structures in PBEsol, corrected for its size, and set against HSE06's band edges", "program": "VASP 6.6.1, with our DFT code for the band edges and the permittivity, and pydefect 0.10.1 for the correction", "known_error": "Twenty-four acceptors' levels were 0.26 eV from measured ones on average, and mostly too deep; formation energies were 0.5 eV off for Schottky and Frenkel pairs, nearly all in halides, and a like calculation of neutral oxygen vacancies was 0.8 eV off."}, "notes": ["Charges from +3 to −1 were calculated, in a supercell of 66 atoms whose images lie 10.1 Å apart. There, at one mean-value k-point, away from Γ, VASP relaxed 18 defect structures with PBEsol, and then, with r²SCAN, the best at each charge that the defect held. A relaxation stops, often at its first step in the second functional, once it is predicted to gain under 4 meV more in the first or 8 meV in the second, and that gain is counted. One that runs out of steps may have up to 50 meV left. The size correction (after Kumagai and Oba) uses a static permittivity of 42. Of three sites it is on the one that is lowest at a charge of −1, by 0.08 and 0.40 eV in PBEsol. Its other charges were started only there, and on another site its levels may differ.", "No charge more positive than +3 was calculated, though it may reach one, so a level may be missing, and the formation energy too high. Only the nearest neighbours are listed, so longer bonds may be left out. In such a compound of Bi, HSE06's gap may be too wide as well as too narrow, and the levels' depths err with it. The edges' error also passes into the formation energies of charged states, and of those with a shallow or localised carrier.", "The remaining notes are on the crystal's structure and ground state.", "With spin–orbit coupling a gap in r²SCAN is usually too narrow, so it needn't be nearer the real one than the gap without."], "caution": "The crystal's structure or ground state is in some doubt; see the notes after the results.", "structure": {"cell": {"a": 10.147}, "sites": [["Bi", "24f", 0.0162, 0.1759, 0.3178], ["Si", "2a", 0, 0, 0], ["O", "8c", 0.1972, 0.1972, 0.1972], ["O", "8c", 0.4061, 0.4061, 0.4061], ["O", "24f", 0.0136, 0.3667, 0.7503]], "relaxed_in": "r²SCAN", "starting_structure": "a measured one from the Crystallography Open Database"}, "values": {"host_band_gap_eV": 3.61, "stable_charges": [3, -1], "further_charges_may_be_stable": true, "transition_levels": [{"charges": "+3/-1", "above_valence_band_eV": 1.21, "below_conduction_band_eV": 2.4}], "formation_energy_with_fermi_level_at_valence_band_top_eV": {"+3": -0.36, "+2": 0.91, "+1": 2.71, "0": 3.51, "-1": 4.49}, "formation_energy_with_fermi_level_in_mid_gap_eV": 2.68, "growth_for_these_energies": {"favours_the_defect": "most", "chemical_potentials_from_elements_at_0_K_eV": {"N": -1.03, "O": -2.17}, "in_equilibrium_with": ["elemental Bi", "N₂ gas at 1000 K and 1 bar", "solid Bi₄Si₃O₁₂ from the Materials Project"]}, "capture_of_a_carrier": {"charge_before": 0, "captures": "electron", "zero_phonon_line_eV": 2.63, "relaxation_energy_eV": 0.98, "mean_phonon_energy_meV": 33, "huang_rhys_factor": 29.7, "classical_barrier_to_nonradiative_capture_eV": 0.69, "emission_peak_if_radiative_eV": 1.65, "emission_width_at_300_K_eV": 0.57}}, "ground_state": {"method": "r²SCAN", "program": "our DFT code", "energy_above_hull_meV_per_atom": 0, "magnetic_order": "none"}, "notes_on_the_results": {"notes": ["Aligned by the mean electrostatic potential, HSE06's valence-band top lies 0.53 eV below r²SCAN's, and its conduction-band bottom 0.20 eV above r²SCAN's, whose gap is 2.88 eV with the supercell's settings. These values leave out spin–orbit coupling, which narrows the ground state's gap by 0.35 eV. Unless it is said below, a deep level stays put while those edges move, so its depth changes by that edge's shift.", "The level (+3/−1) takes more than one electron at once (negative U), and there the charge +2 lies 0.06 eV higher, +1 lies 0.65 eV higher and 0 lies 0.24 eV higher.", "At a charge of −1, it has 3 Bi at 2.18 Å, where O had 3 Bi at 2.22 Å. At a charge of +3, it has 1 O at 1.24 Å and 1 Bi at 2.27 Å, where O had 3 Bi at 2.22 Å (of which 2 Bi are now 2.77 to 3.85 Å away), and lies 1.6 Å off the site, and one Bi atom has moved 1.0 Å away from the defect's site.", "At a charge of +1 it or the atoms near it can rearrange, but the best such structure that was found misses being stable by 0.65 eV where it comes nearest: it has 1 O at 1.52 Å and 2 Bi at 2.22 to 2.32 Å, where O had 3 Bi at 2.22 Å (of which 1 Bi is now 3.92 Å away), and lies 1.5 Å off the site.", "At a charge of 0 the defect can capture an electron from the conduction-band bottom, which frees 2.63 eV. The atoms then move, by 4.8 amu^½ Å in mass-weighted distance, and give 0.98 eV to phonons, so the emission peaks at 1.65 eV. Of that relaxation, 0.30 eV is the correction for the cell's size, mostly for the ions' polarisation beyond it. The motion and its forces are only those within the cell. By the forces that set off that motion, the phonons' mean energy is 33 meV, and so the Huang–Rhys factor is 30. That makes the band 0.42 eV wide at half its height in the cold, and 0.57 eV at 300 K. The two states' parabolas cross 0.69 eV up, which is the classical barrier to capture without light. Any error in HSE06's gap passes into these energies. This capture is at the level (0/−1), 0.98 eV above the valence-band top and 2.63 eV below the conduction-band bottom. That isn't among the levels above, since the state at a charge of 0 misses being stable by 0.24 eV where it comes nearest. In that state, with one unpaired electron and 74% of the atoms' spin on one N, it has 3 Bi at 2.27 Å, where O had 3 Bi at 2.22 Å. Stiff modes rule the phonons' mean energy, so the Huang–Rhys factor is a lower bound. In our tests in GaN, this method's emission peaks were 0.15 to 0.9 eV too low.", "N₂ and O₂ are taken as no richer than at 1000 K and 1 bar, and all else is at 0 K. With the Fermi level less than 0.12 eV above the valence-band top its energy is below zero, so it would form until it had pushed the Fermi level back.", "The remaining notes are on the crystal's structure and ground state.", "The ground state's band edges weren't searched for again with spin–orbit coupling, so its gap with that may be too wide.", "Without spin–orbit coupling, a wide gap in r²SCAN of an oxide of Bi is typically within about 10% of the measured edge of absorption."]}, "run_times": {"this_property": ["Our DFT code, r²SCAN single point (33 atoms, 5×5×5 k-mesh): 23 s on 16 vCPUs (AMD EPYC).", "Our DFT code, HSE06 single point with band energies (33 atoms, 3×3×3 k-mesh, bands at 2 k-points): 2.2 min on 16 vCPUs (AMD EPYC).", "Our DFT code, r²SCAN single point with band energies (33 atoms, 32 k-points, bands at 4 k-points): 27 s on 4 vCPUs (AMD EPYC).", "Our DFT code, r²SCAN DFPT Γ-point phonons, permittivity and Born charges with their ground state (33 atoms, 3×3×3 k-mesh, further k-points of its own for the field's response): 2.7 min on 16 vCPUs (AMD EPYC).", "pydefect, finite-size charge corrections, 21 runs: 2 to 3 s each on 4 vCPUs, summing to 55 s.", "Its runs, timed or not, include those on the perfect crystal, and any on an element, but not those behind its hull of competing phases."]}}